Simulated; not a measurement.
{"formula": "La6SiAs2Te3", "space_group": "C2/m", "property": "optical response and colour of a metal", "method": {"name": "r²SCAN+rVV10", "program": "dft", "known_error": "In our tests on 21 metals, its reflectance near 633 nm missed the measured one by 4 percentage points in the median, but by 19 to 28 in copper, TiN and AuAl₂, and in an earlier test by 38 in VN."}, "notes": ["The spectrum is that of independent particles, without local fields or spin–orbit coupling. The free electrons' damping isn't calculated, but taken as 0.1 eV. The transitions between bands are smeared by 0.1 eV, and their lifetimes, which would smooth peaks and dips, are left out.", "A reflectance is a flat surface's at normal incidence, and the colour is that of its mirror reflection in daylight. They and ε are means over polarisations. The film is free-standing and has that mean ε, and the sunlight is AM1.5G. The sphere is far smaller than the wavelength, and a value for a range is a mean over photon energy.", "r²SCAN+rVV10 misplaces the f levels of La, so the transitions from or to them are unreliable.", "The lowest plasmon is taken as the first energy at which ε₁ rises through zero with an ε₂ under 2, or under 5 if that zero is sharp. The strongest peak of energy loss can lie far higher. Over 8 eV ε₁ often grazes zero, so the plasmon can be many eV wide, and another zero could have counted. Its energy hasn't been tested against measurement."], "structure": {"cell": {"a": 19.635, "b": 4.443, "c": 9.032, "beta": 104.65}, "sites": [["La", "4i", 0.1594, 0, 0.0955], ["La", "4i", 0.172, 0, 0.5692], ["La", "4i", 0.4952, 0, 0.7664], ["Si", "2a", 0, 0, 0], ["As", "4i", 0.3326, 0, 0.665], ["Te", "2c", 0, 0, 0.5], ["Te", "4i", 0.3323, 0, 0.1672]], "relaxed_in": "r²SCAN+rVV10", "starting_structure": "a calculated one from the Alexandria database"}, "values": {"unscreened_plasma_energy_of_free_electrons_eV": 3.32, "least_unscreened_plasma_energy_over_polarisations_eV": 3.05, "polarisation_of_plasmon_and_onset": "in the direction in which the crystal conducts best", "lowest_plasmon_eV": 14.17, "interband_onset_eV": null, "reflectance_percent": {"450 nm": 32, "550 nm": 29, "633 nm": 25, "650 nm": 24}, "permittivity_at_633_nm": {"ε1": 6.9, "ε2": 4.1}, "interband_ε2": {"0.5 eV": 1.3, "0.75 eV": 1.6, "1 eV": 2.0, "1.25 eV": 3.8, "1.5 eV": 5.0, "2 eV": 4.0, "3 eV": 7.5, "5 eV": 8.8}, "colour_CIELAB": {"L*": 61, "a*": -5, "b*": -5, "C*": 7}, "sunlight_absorbed_by_an_opaque_piece_percent": 67, "daylight_through_a_10_nm_film_percent": 54, "width_of_hyperbolic_range_eV": 0.0, "absorption_of_a_small_sphere_in_water_um2_per_um3": {"400 to 700 nm": 10, "700 to 1350 nm": 9.2}, "mean_interband_ε2_from_800_to_2500_nm": 2.7}, "ground_state": {"method": "r²SCAN+rVV10", "program": "dft", "energy_above_hull_meV_per_atom": 1, "magnetic_order": "none"}, "notes_on_the_results": {"notes": ["The free electrons' plasma energy is 3.32 eV (3.5 along b, 3.4 at 48° from a and 3.0 at 33° from c). The plasmon is given for light polarised in the direction in which the crystal conducts best. That polarisation's ε₁ first rises through zero at 1.02 eV, but with an ε₂ of 3.2 that is too damped to count as a plasmon. With such a loss a zero counts only if its width is under a fifth of its energy, and this one's width is 0.24 eV, which depends on the assumed damping. The lowest zero that is sharp, or has little loss, is the plasmon at 14.17 eV.", "Up to 8 eV, the mean ε₂ of the transitions between bands has local peaks of 5.0 at 1.6 eV and 9.9 at 4.1 eV. For light polarised in the direction in which the crystal conducts best, the ε₂ of the transitions between bands is already over 1 at 0.3 eV, the lowest energy that is looked at, so no onset is given. But it falls under 1 higher up. Counting only energies below 5 eV, it stays there longest from 0.47 eV, and that stretch ends at 0.77 eV. A clear window, in which it stays under 1 just above the plasmon, is looked for only where the plasmon lies under 5 eV.", "At 633 nm, depending on the polarisation, the reflectance runs from 22 to 27%, a contrast of 5 points.", "Between 0.5 and 5 eV, a small sphere of it in water absorbs with its most prominent peak at 0.92 eV, where its cross-section for each volume is 27 μm² per μm³ and ε is −3.5 + 2.6i for the polarisation that absorbs most. By 5 eV that cross-section has risen further, to 44. The sphere's plasmon needs ε₁ near −3.5 and a small ε₂.", "From 5.70 eV to 5.89 eV, ε₁ is negative for one polarisation and positive for another, and that is the widest of several such stretches. But to count as hyperbolic it has to be larger in size than ε₂ in both, and no such range is 0.05 eV wide. Within that stretch it comes nearest at 5.82 eV, where ε is −0.37 + 8.0i at 33° from a and 0.44 + 8.9i at 47° from c."]}, "run_times": {"this_property": ["r²SCAN+rVV10 single point with independent-particle optics (12 atoms, 160 k-points, 80-point k-mesh for the optics, 249 bands, k·p interpolation between the k-points): 97 s on 16 vCPUs (AMD EPYC)."]}}